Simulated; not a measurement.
{"formula": "Rb3Th2PuSe6", "space_group": "C2/m", "property": "relaxed structure and formation energy", "method": {"name": "r²SCAN+rVV10", "program": "dft", "known_error": "On compounds of Pa to Cm in our tests, with or without rVV10, it missed over 50 measured formation enthalpies by 0.07 to 0.08 eV per atom and 147 volumes by 2.2% on average."}, "notes": ["A learned potential took the relaxation's first steps, and DFT finished it. No distortion of lower symmetry was looked for, except any that an order of spins or orbitals brings, so the crystal may be unstable against one.", "The values with spin–orbit coupling rest on a further run, with no atom moved and the spins started along c. All the others leave it out. With Pa to Cm we haven't tested the coupling's effect on the formation energy against measurement, and it can differ much between functionals and between programs.", "The hull is built from a list of measured and predicted phases of these elements, in the same method. Most of those were relaxed by a learned potential and then loosely by DFT, which in a few left the potential's cell as it was.", "In our tests the cohesive energies of Th to Cm missed by up to 1 eV per atom.", "The density takes Pu's mass number as 244.", "The states at the Fermi level are averaged over about 0.1 eV.", "A label such as Rb1 counts that element's sites, in the structure's order.", "The formation energy is relative to bcc Rb, fcc Th, distorted δ-Pu (not its usual form, antiferromagnetic in r²SCAN+rVV10, unlike the real metal) and trigonal Se.", "Our list of phases has no other structure of this formula, so none was compared.", "A partly filled 5f shell has several states in r²SCAN, and a calculation can end in one that is up to 0.1 eV per atom above the lowest, with another gap and another ranking of the magnetic orders. In our tests, r²SCAN's volumes for metals with moments on plutonium ran from 6% too small to 10% too large.", "The moments on plutonium are the spins alone, without the orbital moment, which opposes the spin and is usually as large or larger. The real moments on plutonium, and their order, may be quite different, and in many such metals they vanish. With five 5f electrons plutonium's real moment is about 1 μB at most, and with six it is zero, so a larger spin here doesn't mean a larger real moment.", "Thorium and plutonium have no stable isotopes, so this crystal is radioactive.", "DFT can miss strong correlation in the 5f bands of plutonium, so the real states at the Fermi level may be quite different.", "r²SCAN+rVV10 can give a metal moments that are too large, or that the real one lacks, and can choose the wrong order."], "structure": {"cell": {"a": 7.442, "b": 12.886, "c": 8.334, "beta": 107.31}, "sites": [["Rb", "2a", 0, 0, 0], ["Rb", "4g", 0, 0.3352, 0], ["Th", "4h", 0, 0.167, 0.5], ["Pu", "2d", 0, 0.5, 0.5], ["Se", "4i", 0.2295, 0, 0.7052], ["Se", "8j", 0.2382, 0.3308, 0.7063]], "relaxed_in": "r²SCAN+rVV10", "before_relaxation": {"source": "a calculated one from the Alexandria database", "space_group": "C2/m", "cell": {"a": 7.49, "b": 12.972, "c": 8.451, "beta": 107.18}, "sites": [["Rb", "2a", 0, 0, 0], ["Rb", "4g", 0, 0.3348, 0], ["Th", "4h", 0, 0.1668, 0.5], ["Pu", "2d", 0, 0.5, 0.5], ["Se", "4i", 0.2297, 0, 0.702], ["Se", "8j", 0.2363, 0.3312, 0.7025]]}}, "values": {"formation_energy_eV_per_atom": -1.809, "energy_above_hull_meV_per_atom": 30, "cohesive_energy_eV_per_atom": 4.73, "band_gap_eV": 0.0, "states_at_fermi_level_per_eV_per_atom": 0.3, "unenhanced_sommerfeld_coefficient_mJ_per_K2_per_mol_of_atoms": 0.7, "density_g_per_cm3": 6.26, "volume_Å3_per_atom": 31.79, "magnetic_order": "antiferromagnetic", "kind_of_order_is_decided_in_this_method": true, "net_moment_μB_per_formula_unit": 0.0, "formation_energy_with_spin_orbit_eV_per_atom": -1.791, "band_gap_with_spin_orbit_eV": 0.0, "states_at_fermi_level_with_spin_orbit_per_eV_per_atom": 0.4, "dimensions_of_bonding": 3, "is_polar": false, "nearest_neighbours_Å": {"Th–Se": 2.96, "Pu–Se": 3.0, "Rb–Se": 3.38}, "neighbours": {"Rb1": "6 Se (2 at 3.38 and 4 at 3.42 Å) [RbSe₆ octahedron, angles 78 to 102°]", "Rb2": "6 Se (2 at 3.39, 2 at 3.41 and 2 at 3.42 Å) [RbSe₆ octahedron, angles 77 to 103°]", "Th": "6 Se at 2.96 Å [ThSe₆ octahedron]", "Pu": "6 Se (2 at 3.00 and 4 at 3.01 Å) [PuSe₆ octahedron, angles 87 to 93°]", "Se1": "2 Th at 2.96 Å, 1 Pu at 3.00 Å and 3 Rb (1 at 3.38 and 2 at 3.41 Å)", "Se2": "2 Th at 2.96 Å, 1 Pu at 3.01 Å and 3 Rb (1 at 3.39 and 2 at 3.42 Å)"}, "lowest_mixture_of_other_formulas": [{"formula": "Rb2ThSe3", "space_group": "C2/m", "share_of_atoms": 0.7, "formation_energy_eV_per_atom": -1.828, "structure_is_from": "Alexandria"}, {"formula": "ThPu5Se6", "space_group": "C2/m", "share_of_atoms": 0.2, "formation_energy_eV_per_atom": -1.892, "structure_is_from": "Alexandria"}, {"formula": "RbTh2Se3", "space_group": "P6_3/mmc", "share_of_atoms": 0.1, "formation_energy_eV_per_atom": -1.811, "structure_is_by_analogy": true}], "energy_above_that_mixture_meV_per_atom": 30}, "notes_on_the_results": {"notes": ["Through its 6 Se, Th shares edges with 3 Th and 3 Pu. Through its 6 Se, Pu shares edges with 6 Th. That count leaves out Rb."]}, "run_times": {"relaxation_and_ground_state": ["The learned potential PET-OMat, first guess at the structure, which DFT may not use (12 atoms): 7 s on 4 vCPUs (Intel Xeon).", "r²SCAN+rVV10 single point (12 atoms, 3×3×3 k-mesh, spin-polarised): 1.8 min on 4 vCPUs (Intel Xeon).", "r²SCAN+rVV10 single point, 13 runs (spin-polarised): from 49 s (12 atoms, 96 k-points, light settings) to 6.9 min (24 atoms, 147 k-points) on 16 vCPUs (Intel Xeon), summing to 28 min.", "r²SCAN+rVV10 relaxation (12 atoms, 100 k-points, spin-polarised, 6 steps): 8.7 min on 16 vCPUs (Intel Xeon).", "r²SCAN+rVV10 single point with band energies (24 atoms, 147 k-points, bands at 108 k-points, spin-polarised): 7.9 min on 16 vCPUs (Intel Xeon).", "r²SCAN+rVV10 single point with density of states (24 atoms, 30 k-points, 240-point k-mesh for the density of states, spin-polarised): 5.8 min on 16 vCPUs (Intel Xeon).", "r²SCAN+rVV10+SOC single point with density of states (24 atoms, 30 k-points, 240-point k-mesh for the density of states): 50 min on 16 vCPUs (Intel Xeon).", "Together these used 27 vCPU-hours."]}}